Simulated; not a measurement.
{"material": "amorphous Fe₈₆B₁₄", "nominal_atomic_percent": {"B": 14.0, "Fe": 86.0}, "how_its_cells_were_made": "The learned potential PET-OMat-S 1.0 cooled 4 melts of about 100 atoms (starting temperature 2400 to 2700 K) at 67 to 73 K/ps, with its pressure corrected to DFT's, to 45% of their starting temperature, and then to 300 K in a few ps. VASP, in r²SCAN at one k-point, with collinear spin from a ferromagnetic start, then relaxed each glass's atoms and volume at 0 K. So fast a quench leaves more disorder than a real glass has, and the composition may really crystallise or unmix.", "cell": "Number 3 of 4. One cell's values scatter about the glass's.", "atoms_in_the_cell": {"B": 14, "Fe": 86}, "structure": {"method": "A learned potential's quench, relaxed in r²SCAN by VASP.", "cubic_cell_side_angstrom": 10.336, "positions_angstrom": {"B": [[4.83, 7.88, 3.03], [0.99, 9.01, 1.84], [2.12, 3.19, 4.2], [5.44, 2.65, 4.71], [9.63, 1.91, 8.16], [1.08, 7.11, 4.79], [7.43, 0.41, 4.43], [4.13, 9.8, 3.37], [1.96, 5.21, 7.67], [2.39, 0.14, 6.92], [4.7, 6.66, 7.13], [6.61, 4.95, 2.34], [4.18, 10.0, 0.55], [0.06, 9.38, 0.16]], "Fe": [[5.9, 0.87, 5.95], [4.4, 3.45, 0.4], [7.76, 7.18, 5.27], [1.33, 1.92, 2.64], [3.64, 1.77, 4.13], [7.69, 1.38, 2.29], [5.84, 1.25, 0.61], [1.75, 3.0, 0.37], [0.1, 1.27, 10.05], [3.79, 10.06, 5.42], [8.07, 1.55, 6.79], [7.07, 3.54, 0.52], [3.77, 2.1, 6.71], [0.42, 5.5, 5.99], [6.79, 6.96, 2.86], [0.53, 4.81, 1.87], [9.61, 6.22, 3.81], [3.15, 8.77, 1.91], [5.06, 6.74, 5.05], [10.0, 2.72, 6.22], [5.77, 9.34, 9.72], [9.67, 7.59, 9.52], [5.71, 0.91, 3.47], [1.92, 10.09, 3.46], [8.53, 4.64, 5.67], [1.58, 8.88, 5.85], [9.41, 4.07, 10.09], [3.71, 1.22, 1.84], [7.65, 5.74, 9.42], [5.93, 9.02, 4.43], [7.24, 7.68, 0.5], [3.01, 3.66, 8.71], [4.48, 5.75, 2.78], [9.23, 10.0, 8.53], [2.84, 5.59, 1.0], [3.12, 7.9, 4.24], [8.14, 9.86, 0.43], [0.01, 0.24, 6.56], [8.45, 5.72, 1.37], [1.55, 7.68, 0.27], [4.25, 4.71, 6.88], [0.45, 3.78, 8.17], [6.73, 5.82, 7.02], [3.49, 8.32, 7.14], [3.55, 1.32, 9.62], [9.51, 7.9, 1.67], [9.93, 0.15, 1.97], [5.79, 9.42, 1.89], [1.53, 1.7, 8.03], [2.7, 6.34, 6.09], [4.44, 0.05, 7.84], [6.17, 3.39, 6.49], [1.99, 5.35, 3.94], [1.05, 5.43, 9.71], [1.35, 7.2, 2.67], [4.65, 7.52, 0.79], [3.42, 6.2, 8.98], [8.28, 4.02, 2.99], [1.59, 1.37, 5.27], [3.06, 3.63, 2.43], [3.36, 8.79, 9.44], [8.12, 9.54, 5.92], [7.99, 9.2, 3.12], [9.53, 1.01, 4.24], [4.0, 4.15, 4.68], [5.56, 4.56, 8.84], [9.33, 5.77, 7.81], [7.8, 7.95, 8.1], [8.0, 3.62, 8.13], [1.99, 3.69, 6.19], [0.07, 3.59, 4.07], [5.76, 2.18, 8.57], [5.62, 7.13, 8.9], [1.93, 0.06, 0.61], [1.27, 9.52, 8.58], [5.75, 5.54, 0.65], [9.6, 2.58, 1.6], [7.54, 2.49, 4.56], [1.34, 7.21, 8.02], [10.16, 8.82, 4.17], [5.87, 8.49, 6.73], [5.58, 3.16, 2.6], [6.39, 4.79, 4.47], [9.87, 7.99, 6.7], [8.03, 1.68, 9.63], [6.92, 0.02, 8.11]]}}, "density": {"method": "The volume that VASP's r²SCAN gave after the learned potential's quench.", "known_error": "Against 31 measured amorphous metals it was 3% high on average, and its root-mean-square error in a change was 9%.", "g_per_cm3": 7.45}}